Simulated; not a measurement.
{"fragment": "SiH", "formula": "SiH", "face": "HfSi(210)", "about": "Part of a network of reactions for the thermal atomic layer deposition of HfSi on itself. The slab was cut from the crystal at rev-vdW-DF2's lattice (a = 6.878, b = 3.778, c = 5.234 Å), and is 6.0 Å thick, with its lowest 42% of atoms held and Si outermost. In rev-vdW-DF2 it had the lowest surface energy of 39 endings of 9 low-index faces that aren't polar, each in its smallest cell, at chemical potentials midway between those of the film's equilibria with its two neighbouring solids. In rev-vdW-DF2's tests of this slab with Cl, CO and an adatom, a finer k-mesh than the energies' moved an energy of adsorption by up to 0.004 eV (0.2%), a wider cell (where the site was the same) by 0.009 eV (0.5%), and more held layers by 0.07 eV (4.1%), where the percentages are of those energies' mean size.", "method": "Plane-wave PAW DFT. rev-vdW-DF2 made the structures and vibrations, from starts that learned potentials proposed, and r²SCAN+rVV10, optB88-vdW and RPBE are single points on those structures. optB88-vdW is close kin to rev-vdW-DF2, so their agreement shows little, and RPBE has no dispersion, so it binds large fragments too weakly. A star marks what is adsorbed. Each fragment is alone in its cell on a clean face, where a film that grows is crowded and rough. Energies are electronic, with no zero-point energy unless they say so. The slab is Hf24Si24, with its lowest 20 atoms held, in a cell of 1.07 nm² by 20 Å, with a dipole correction. Its k-mesh is 2×2 shifted for structures and 3×3 for energies, which are extrapolated from a Gaussian smearing of 0.2 eV. Each energy had a search for lower electronic states. rev-vdW-DF2's also tested for a magnet, and the other methods have spin only where it found one. Free molecules and solids were relaxed in rev-vdW-DF2 too, in cells and meshes of their own, and each method has one cutoff for them and the slab. Atoms count as bonded within 1.22 times the sum of their covalent radii plus 0.1 Å, and hollows of different stacking aren't told apart. Wavenumbers are with the slab held still, so by the reduced mass the stretch of a bond to one of its atoms is too low, by up to about half where that atom is much the lighter.", "search": "The learned potential PET-MAD relaxed 32 starts, which were made by docking it at random sites. It then tried 16 changes to the lowest. Another learned potential relaxed 48 more starts. DFT relaxed 5 of the proposed structures.", "known_errors": ["Against 9 binding energies of H, O and small molecules on Ru, Rh and Ir, derived from measurements, the mean absolute error was 0.33 eV (29% of the mean size) in rev-vdW-DF2, 0.49 (43%) in r²SCAN+rVV10, 0.33 (29%) in optB88-vdW and 0.29 (25%) in RPBE. In rev-vdW-DF2, all of them were too strong. RPBE's error is mostly that of NH₃ and two alkanes, which it binds too weakly or not at all. In rev-vdW-DF2, 7 differences between them of over 0.2 eV (0.61 on average) were 25% off, and 100% had the right sign. So rev-vdW-DF2 missed our pass mark (0.2 eV and 25%, with differences under 50% off and 85% right in sign). Trends between faces are barely tested. No measured case had a halogen, a precursor or a large ligand, or was on Mo or a compound.", "A random 75 early fragments were searched again, about three times as hard and from another seed. In rev-vdW-DF2 that found a state over 0.1 eV lower (3% of a mean formation energy) in 6 of them, by at most 0.8 eV. The larger ones among them had had about 50 to 65 starts on PET-MAD, where later ones have 112."], "first_starts_that_became_something_else_on_PET-MAD": {"H* + Si*": 1}, "formation_energy_eV": {"reaction": "SiH4(g) → SiH* + 1.5 H2(g)", "rev-vdW-DF2": -0.22, "r²SCAN+rVV10": -0.1, "optB88-vdW": -0.14, "RPBE": 0.16, "range": "0.38 eV, 245% of their mean size (0.12 eV without RPBE)", "signs": "differ, but only by RPBE's"}, "in_rev-vdW-DF2": {"bonded": "Si to 2 Hf and 1 Si; H to 1 Hf", "bonds_to_the_slab_Å": {"Si1–Si(s)": [2.41], "Si1–Hf(s)": [2.73, 2.83], "H2–Hf(s)": [2.06]}, "own_bonds_Å": {"Si1–H2": 1.59}, "bader_charge_e": -0.43, "bader_charges_e": {"Si1": 0.24, "H2": -0.67}, "work_function_eV": {"clean": 4.4, "with_it": 4.61}, "d_band_centre_of_the_bonded_atoms_when_clean_eV": 1.43, "largest_move_of_a_slab_atom_Å": 0.16, "wavenumbers_cm-1": "146 187 259 481 1013 1619", "poses_and_their_eV_above_it_on_the_structures_mesh": [["Si to 2 Hf and 1 Si; H to 1 Hf", 0.0], ["Si to 3 Hf and 1 Si; H to 1 Hf", 0.04], ["Si to 2 Hf and 1 Si; H to 1 Hf", 0.09], ["Si to 3 Hf and 2 Si; H to 2 Hf", 0.11], ["Si to 2 Hf and 2 Si; H to 1 Hf", 0.19]], "structure_Å": "Si1 0.00 0.00 1.54; H2 -1.59 0.07 1.61; Hf(s) 0.94 -0.96 -0.84; Hf(s) -2.05 0.43 -0.37; Si(s) 0.24 1.88 0.05"}, "run_times": ["a search for a fragment's poses with the learned potential PET-MAD (50 atoms): 41 s on 16 vCPUs (AMD EPYC).", "relaxations with a learned potential, and not DFT (50 atoms): 4 s on one shared H100.", "rev-vdW-DF2 relaxation of a slab, 6 runs (48 to 50 atoms): 31 to 259 s each on 16 vCPUs (AMD EPYC, Intel Xeon).", "rev-vdW-DF2 single point on a slab, with a search for lower electronic states, 4 runs (48 to 50 atoms): 19 to 656 s each on 16 vCPUs (AMD EPYC, Intel Xeon).", "r²SCAN+rVV10 single point on a slab, with a search for lower electronic states, 2 runs (48 to 50 atoms): 60 to 219 s each on 16 vCPUs (AMD EPYC, Intel Xeon).", "optB88-vdW single point on a slab, with a search for lower electronic states, 2 runs (48 to 50 atoms): 36 to 40 s each on 16 vCPUs (Intel Xeon).", "RPBE single point on a slab, with a search for lower electronic states, 2 runs (48 to 50 atoms): 22 to 28 s each on 16 vCPUs (AMD EPYC).", "rev-vdW-DF2 force constants of an adsorbate by finite differences in the DFT code (50 atoms): 164 s on 16 vCPUs (AMD EPYC)."]}